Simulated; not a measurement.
{"formula": "La3Mg3Pd2Au", "space_group": "P-62m", "property": "orbital make-up of the electronic states", "method": {"name": "r²SCAN, with Löwdin's projections of the states", "program": "our DFT code", "known_error": "In our tests on 61 crystals, our DFT code and VASP agreed within 0.05 eV on a centre and 1 point on a share nine times in ten, but another choice of orbitals often changes a share by 10 to 60% of itself, and typically moves a centre by 0.1 eV, or by 0.3 for an early metal's d and 0.7 for a metal's p."}, "notes": ["Our DFT code projects the states on free atoms' orbitals, made orthogonal by Löwdin's method, and our own script averages over energy, so counts and shares are approximate.", "A shell's centre is the mean energy of the middle 80% of its filled states, over all its element's atoms, and its marks are the means around their 10% and 90% points. Its count includes its share of the bonds, so a formally empty shell has one too.", "Energies are from the Fermi level, and states are counted down to −12 eV, or −17 for La 5d. A shell may have gaps between its marks, so its centre is a mean and needn't be a level. Weight in a distant band can pull a mark far out, and the centre too.", "Densities of states are of both spins, and are converged to about 5%, except beside narrow peaks and in dips. Those at the Fermi level are averaged over about 0.1 eV, so beside a steep edge they take in its tail.", "The rest of the states lies in shells that aren't named, such as most elements' outer s, or in no orbital, as between the atoms. Most metals' empty p shells aren't projected on, so their neighbours' counts and shares take in part of that weight.", "The d shell of La is wide enough to take in part of the neighbours' states, so its weight in the filled states and at the Fermi level can be too high.", "The f shell of La is empty in the free atom, so its count is mixed in from other states, and its weight in the filled states and at the Fermi level depends much on the projection.", "These states are calculated without spin–orbit coupling, which would split Au 5d."], "values": {"filled_shells": {"La 5d": {"electrons_per_atom": 2.4, "centre_eV": -1.87, "lower_mark_eV": -4.2, "upper_mark_eV": -0.2}, "La 4f": {"electrons_per_atom": 0.2, "centre_eV": -1.68, "lower_mark_eV": -3.8, "upper_mark_eV": -0.1}, "Pd 4d": {"electrons_per_atom": 9.3, "centre_eV": -3.33, "lower_mark_eV": -3.7, "upper_mark_eV": -2.8}, "Au 5d": {"electrons_per_atom": 9.7, "centre_eV": -5.13, "lower_mark_eV": -5.5, "upper_mark_eV": -4.7}}, "states_at_the_fermi_level_per_eV_per_atom": 0.67, "mean_states_per_eV_per_atom_in_ranges_from_the_fermi_level": {"−1.5 to 0 eV": 0.52, "−0.3 to 0 eV": 0.75, "0 to 0.3 eV": 0.71, "0 to 1.5 eV": 0.82}, "shares_at_the_fermi_level_percent": {"La 5d": 53, "La 4f": 6, "Pd 4d": 4, "Au 5d": 1, "the rest": 36}, "states_at_the_fermi_level_per_eV_per_atom_of_its_element": {"La 5d": 1.06, "La 4f": 0.13, "Pd 4d": 0.11, "Au 5d": 0.056}}, "structure": {"cell": {"a": 7.774, "c": 4.197}, "sites": [["La", "3f", 0.4191, 0, 0], ["Mg", "3g", 0.7632, 0, 0.5], ["Pd", "2d", "1/3", "2/3", 0.5], ["Au", "1a", 0, 0, 0]], "relaxed_in": "r²SCAN", "starting_structure": "a calculated one from the Open Quantum Materials Database"}, "ground_state": {"method": "r²SCAN", "program": "our DFT code", "energy_above_hull_meV_per_atom": 0, "magnetic_order": "none"}, "notes_on_the_results": {"notes": ["Within 1.5 eV of the Fermi level the density of states, per eV and atom and averaged over about 0.1 eV, is highest (1.32) at the upper end of that range. Within 1.5 eV of the Fermi level it is lowest (0.24) at −0.95 eV."]}, "run_times": {"this_property": ["Our DFT code, r²SCAN single point with density of states (9 atoms, 324 k-points, 1,600-point k-mesh for the density of states): 26 s on 16 vCPUs (AMD EPYC)."]}}